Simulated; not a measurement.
{"step": "SiH3F* → SiH3* + F*", "face": "MnP-type RhSi(011)", "about": "Part of a network of reactions for the thermal atomic layer deposition of RhSi on itself. The slab was cut from the crystal at rev-vdW-DF2's lattice (a = 5.570, b = 3.107, c = 6.393 Å), and is 7.0 Å thick, with its lowest 50% of atoms held and Si outermost. In rev-vdW-DF2 it had the lowest surface energy of 38 endings of 9 low-index faces that aren't polar, each in its smallest cell, at chemical potentials midway between those of the film's equilibria with its two neighbouring solids. In rev-vdW-DF2's tests of this slab with Cl, CO and an adatom, a finer k-mesh than the energies' moved an energy of adsorption by up to 0.02 eV (1.2%), and more held layers by 0.05 eV (3.8%), where the percentages are of those energies' mean size. The film is taken to be this form of the crystal, though it may grow in another, or be amorphous.", "method": "Plane-wave PAW DFT in our DFT code. rev-vdW-DF2 made the structures and vibrations, from starts that learned potentials proposed, and r²SCAN+rVV10, optB88-vdW and RPBE are single points on those structures. optB88-vdW is close kin to rev-vdW-DF2, so their agreement shows little, and RPBE has no dispersion, so it binds large fragments too weakly. A star marks what is adsorbed. Each fragment is alone in its cell on a clean face, where a film that grows is crowded and rough. Energies are electronic, with no zero-point energy unless they say so. The slab is Rh48Si48, with its lowest 48 atoms held, in a cell of 1.58 nm² by 22.5 Å, with a dipole correction. Its k-mesh is 2×2 shifted for structures and 2×2 shifted for energies, which are extrapolated from a Gaussian smearing of 0.2 eV. Each energy had a search for lower electronic states. rev-vdW-DF2's also tested for a magnet, and the other methods have spin only where it found one. Wavenumbers are with the slab held still, so by the reduced mass the stretch of a bond to one of its atoms is too low, by up to about half where that atom is much the lighter. Reactants and products are each at their lowest found, and apart, from runs that aren't among those timed here. For a metal complex that any cycle doses, a whole silane, H2, O2, O3 and N2O, that is only among the forms in which it lands from the gas. Free molecules and solids were relaxed in rev-vdW-DF2 too, in cells and meshes of their own, and each method has one cutoff for them and the slab. Atoms count as bonded within 1.22 times the sum of their covalent radii plus 0.1 Å, and hollows of different stacking aren't told apart.", "search": "The learned potential PET-MAD began 36 scans and 80 guesses with the bonds half made, and refined the lowest. Another learned potential climbed from 32 copies of the lowest tops. DFT tried 3 of the lowest paths, and a lower one may exist. Moves between sites and conformers are taken to be faster than the step. One calculator jumped between all these structures, which is the likely cause of any warning on its trajectory's energy.", "known_errors": ["Against 15 barriers of small molecules on Ru, Rh, Ir and NiAl, derived from measurements (three are those of functionals that match molecular beams, one of them RPBE), the mean absolute error was 0.41 eV (46% of the mean size) in rev-vdW-DF2, 0.50 (55%) in r²SCAN+rVV10, 0.35 (39%) in optB88-vdW and 0.16 (18%) in RPBE. On average rev-vdW-DF2 put the 7 from the gas 0.56 eV (77%) too low, the 5 splittings on the surface 0.29 eV (31%) too low and the 3 recombinations 0.28 eV (22%) too high. In rev-vdW-DF2, 29 differences between them of over 0.2 eV (0.87 on average) were 58% off, and 86% had the right sign. So rev-vdW-DF2 missed our pass mark (0.2 eV and 25%, with differences under 50% off and 85% right in sign). RPBE met it. Trends between faces are barely tested. No measured case had a halogen, a precursor or a large ligand, or was on Mo or a silicide.", "A random 162 steps were searched again on PET-MAD alone, about three times as hard and from another seed. In rev-vdW-DF2 its top was over 0.1 eV lower (about 14% of a typical barrier) in 24, and that much higher in 11. Only 10 of the lower ones were converged saddles that lead to the products, and those were at most 0.5 eV lower.", "As a test of the program alone, VASP made r²SCAN+rVV10 single points on the same structures for 1099 steps of smaller fragments without spin. Its barriers differed from our DFT code's by a mean 0.004 eV (0.6% of their mean size), and by at most 0.03."], "outcome": "On the lowest proposed path DFT couldn't converge this step's saddle, so the barrier is only an estimate, which may be too high or too low. The top is no stationary point: DFT relaxed it with its reacting coordinates held where PET-MAD's path was highest, and with springs on any other bond within the adsorbate that was about to part. ", "reaction_energy_eV": {"rev-vdW-DF2": -0.96, "r²SCAN+rVV10": -0.96, "optB88-vdW": -0.98, "RPBE": -0.89, "range": "0.09 eV, 9% of their mean size (0.02 eV without RPBE)", "signs": "agree"}, "in_rev-vdW-DF2": {"apart": {"SiH3F*": "Si to 1 Rh and 1 Si; H to 1 Si; H to 1 Rh", "F*": "F to 1 Si", "SiH3*": "Si to 2 Rh; H to 1 Rh"}, "at_the_top": {"bonds_to_the_slab_Å": {"F1–Si(s)": [1.69], "Si2–Rh(s)": [2.28], "Si2–Si(s)": [2.82], "H4–Rh(s)": [1.89, 1.91]}, "own_bonds_Å": {"Si2–H3": 1.49, "Si2–H4": 1.77, "Si2–H5": 1.49}, "bader_charge_e": -0.42, "bader_charges_e": {"F1": -0.87, "Si2": 2.01, "H3": -0.64, "H4": -0.28, "H5": -0.63}, "work_function_eV": {"clean": 4.84, "with_it": 4.78}, "d_band_centre_of_the_bonded_atoms_when_clean_eV": -2.06, "largest_move_of_a_slab_atom_Å": 0.26, "wavenumbers_cm-1": "126i 76 126 163 328 389 482 504 600 614 836 908 989 2132 2157", "structure_Å": "F1 0.00 0.00 1.94; Si2 2.34 -0.50 1.78; H3 2.34 -1.90 2.32; H4 3.77 -0.46 0.73; H5 2.51 0.44 2.93; Si(s) 0.04 -0.01 0.25; Rh(s) 2.39 0.21 -0.38; Rh(s) 5.03 -0.80 -0.66"}}, "run_times": ["a search for a fragment's poses with the learned potential PET-MAD (101 atoms): 183 s on 16 vCPUs (AMD EPYC).", "a search for a step's saddles with the learned potential PET-MAD (101 atoms): 3,267 s on 16 vCPUs (AMD EPYC).", "rev-vdW-DF2 search for a saddle and its ends in our DFT code, with the learned potential PET-MAD choosing the steps, 2 runs (101 atoms): 484 to 9,950 s each on 16 vCPUs (AMD EPYC, Intel Xeon).", "rev-vdW-DF2 relaxation of a slab in our DFT code (96 atoms): 34 s on 16 vCPUs (AMD EPYC).", "rev-vdW-DF2 single point on a slab in our DFT code, with a search for lower electronic states, 3 runs (96 to 101 atoms): 20 to 272 s each on 16 vCPUs (AMD EPYC, Intel Xeon).", "r²SCAN+rVV10 single point on a slab in our DFT code, with a search for lower electronic states, 2 runs (96 to 101 atoms): 98 to 114 s each on 16 vCPUs (AMD EPYC).", "optB88-vdW single point on a slab in our DFT code, with a search for lower electronic states, 2 runs (96 to 101 atoms): 34 to 40 s each on 16 vCPUs (AMD EPYC).", "RPBE single point on a slab in our DFT code, with a search for lower electronic states, 2 runs (96 to 101 atoms): 19 to 111 s each on 16 vCPUs (AMD EPYC, Intel Xeon).", "searches for saddles and their ends with a learned potential, and not DFT (101 atoms): 7 s on one shared H100.", "rev-vdW-DF2 force constants of an adsorbate by finite differences in our DFT code (101 atoms): 416 s on 16 vCPUs (AMD EPYC)."]}